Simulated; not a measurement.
{"fragment": "cyclo[CCCHCHCHCH]", "formula": "C6H4", "face": "Mo₃Si(110)", "about": "Part of a network of reactions for the thermal atomic layer deposition of Mo3Si on itself. The slab was cut from the crystal at rev-vdW-DF2's lattice (a = 4.891 Å), and is 6.7 Å thick, with its lowest 44% of atoms held and Si outermost. In rev-vdW-DF2 it had the lowest surface energy of 15 endings of 5 low-index faces that aren't polar, each in its smallest cell, at chemical potentials midway between those of the film's equilibria with its two neighbouring solids. In rev-vdW-DF2's tests of this slab with Cl, CO and an adatom, a finer k-mesh than the energies' moved an energy of adsorption by up to 0.008 eV (0.5%), a wider cell (where the site was the same) by 0.005 eV (0.3%), and more held layers by 0.05 eV (3.1%), where the percentages are of those energies' mean size.", "method": "Plane-wave PAW DFT. rev-vdW-DF2 made the structures and vibrations, from starts that learned potentials proposed, and r²SCAN+rVV10, optB88-vdW and RPBE are single points on those structures. optB88-vdW is close kin to rev-vdW-DF2, so their agreement shows little, and RPBE has no dispersion, so it binds large fragments too weakly. A star marks what is adsorbed. Each fragment is alone in its cell on a clean face, where a film that grows is crowded and rough. Energies are electronic, with no zero-point energy unless they say so. The slab is Mo48Si24, with its lowest 32 atoms held, in a cell of 1.35 nm² by 25 Å, with a dipole correction. Its k-mesh is 2×2 shifted for structures and 3×3 shifted for energies, which are extrapolated from a Gaussian smearing of 0.2 eV. Each energy had a search for lower electronic states. rev-vdW-DF2's also tested for a magnet, and the other methods have spin only where it found one. Free molecules and solids were relaxed in rev-vdW-DF2 too, in cells and meshes of their own, and each method has one cutoff for them and the slab. Atoms count as bonded within 1.22 times the sum of their covalent radii plus 0.1 Å, and hollows of different stacking aren't told apart. Wavenumbers are with the slab held still, so by the reduced mass the stretch of a bond to one of its atoms is too low, by up to about half where that atom is much the lighter.", "search": "The learned potential PET-MAD relaxed 112 starts, which were made by docking it at random sites. It then tried 96 changes to the lowest. Another learned potential relaxed 144 more starts. DFT relaxed 5 of the proposed structures.", "known_errors": ["Against 9 binding energies of H, O and small molecules on Ru, Rh and Ir, derived from measurements, the mean absolute error was 0.33 eV (29% of the mean size) in rev-vdW-DF2, 0.49 (43%) in r²SCAN+rVV10, 0.33 (29%) in optB88-vdW and 0.29 (25%) in RPBE. In rev-vdW-DF2, all of them were too strong. RPBE's error is mostly that of NH₃ and two alkanes, which it binds too weakly or not at all. In rev-vdW-DF2, 7 differences between them of over 0.2 eV (0.61 on average) were 25% off, and 100% had the right sign. So rev-vdW-DF2 missed our pass mark (0.2 eV and 25%, with differences under 50% off and 85% right in sign). Trends between faces are barely tested. No measured case had a halogen, a precursor or a large ligand, or was on Mo or a compound.", "A random 75 early fragments were searched again, about three times as hard and from another seed. In rev-vdW-DF2 that found a state over 0.1 eV lower (3% of a mean formation energy) in 6 of them, by at most 0.8 eV. The larger ones among them had had about 50 to 65 starts on PET-MAD, where later ones have 112."], "first_starts_that_became_something_else_on_PET-MAD": {"cyclo[CCCHCCHCH]* + H*": 1}, "formation_energy_eV": {"reaction": "6 CH4(g) → cyclo[CCCHCHCHCH]* + 10 H2(g)", "rev-vdW-DF2": 6.59, "r²SCAN+rVV10": 7.57, "optB88-vdW": 6.5, "RPBE": 8.15, "range": "1.65 eV, 23% of their mean size (1.07 eV without RPBE)", "signs": "agree"}, "in_rev-vdW-DF2": {"bonded": "C to 1 Mo; C to 1 Mo and 1 Si", "bonds_to_the_slab_Å": {"C1–Mo(s)": [2.17], "C2–Si(s)": [1.9], "C2–Mo(s)": [2.4]}, "own_bonds_Å": {"C1–C2": 1.44, "C2–C3": 1.42, "C3–C5": 1.39, "C5–C7": 1.41, "C1–C9": 1.42, "C7–C9": 1.39}, "bader_charge_e": -1.11, "bader_charges_e": {"C1": -0.35, "C2": -0.81, "C3": -0.02, "C5": -0.01, "C7": -0.01, "C9": -0.03}, "work_function_eV": {"clean": 4.7, "with_it": 4.32}, "d_band_centre_of_the_bonded_atoms_when_clean_eV": -0.28, "largest_move_of_a_slab_atom_Å": 0.16, "wavenumbers_cm-1": "48 95 107 198 219 259 385 428 620 649 679 718 841 927 955 966 995 1014 1097 1152 1194 1268 1372 1387 1494 1536 3050 3054 3076 3097", "poses_and_their_eV_above_it_on_the_structures_mesh": [["C to 1 Mo; C to 1 Mo and 1 Si", 0.0], ["C to 1 Mo and 1 Si; C to 1 Mo", 0.0], ["C to 1 Mo and 1 Si; C to 1 Mo", 0.28], ["C to 1 Mo; C to 1 Mo and 1 Si", 0.28]], "structure_Å": "C1 0.00 0.00 1.41; C2 1.00 1.04 1.38; C3 1.91 1.21 2.46; H4 2.67 1.99 2.40; C5 1.78 0.43 3.60; H6 2.46 0.56 4.44; C7 0.75 -0.52 3.68; H8 0.63 -1.11 4.59; C9 -0.11 -0.75 2.61; H10 -0.87 -1.54 2.68; Mo(s) -1.01 -0.14 -0.51; Mo(s) 2.12 0.17 -0.55; Si(s) 0.57 2.27 0.00"}, "run_times": ["a search for a fragment's poses with the learned potential PET-MAD (82 atoms): 485 s on 16 vCPUs (AMD EPYC).", "relaxations with a learned potential, and not DFT (82 atoms): 20 s on one shared H100.", "rev-vdW-DF2 relaxation of a slab, 6 runs (72 to 82 atoms): 31 to 418 s each on 16 vCPUs (AMD EPYC, Intel Xeon).", "rev-vdW-DF2 single point on a slab, with a search for lower electronic states, 3 runs (72 to 82 atoms): 15 to 284 s each on 16 vCPUs (AMD EPYC).", "r²SCAN+rVV10 single point on a slab, with a search for lower electronic states, 2 runs (72 to 82 atoms): 108 to 142 s each on 16 vCPUs (AMD EPYC).", "optB88-vdW single point on a slab, with a search for lower electronic states, 2 runs (72 to 82 atoms): 43 to 53 s each on 16 vCPUs (AMD EPYC).", "RPBE single point on a slab, with a search for lower electronic states, 2 runs (72 to 82 atoms): 35 to 125 s each on 16 vCPUs (AMD EPYC, Intel Xeon).", "rev-vdW-DF2 force constants of an adsorbate by finite differences in the DFT code, 2 runs (82 atoms): 405 to 576 s each on 16 vCPUs (AMD EPYC)."]}